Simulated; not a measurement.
{"formula": "Zr2TiNbO", "space_group": "P4/mmm", "property": "Bader charges", "method": {"name": "r²SCAN, with Bader's analysis of the density", "program": "our DFT code", "known_error": "In our tests on over 100 crystals, our DFT code's and VASP's mean charges of an element differed by 0.01 e in the median, and by about 0.3 e at most, in perchlorates, where our DFT code's match a calculation with all the electrons."}, "notes": ["A Bader charge is not an oxidation state: in a salt it's usually smaller, and in an alloy it also counts how the atoms share the space.", "Our own script averages the atoms' charges, and gives any maximum of the density on a bond between two like atoms of a non-metal or metalloid to those atoms.", "Electrons between the atoms, as in an electride, count as an atom's unless the density has a maximum there."], "caution": "The crystal's structure or ground state is in some doubt; see the notes after the results.", "structure": {"cell": {"a": 4.595, "c": 3.974}, "sites": [["Zr", "2e", 0, 0.5, 0.5], ["Ti", "1a", 0, 0, 0], ["Nb", "1c", 0.5, 0.5, 0], ["O", "1b", 0, 0, 0.5]], "relaxed_in": "r²SCAN", "starting_structure": "a calculated one from the Alexandria database"}, "values": {"mean_charges_e": {"Zr": 0.9, "Ti": 0.78, "Nb": -1.07, "O": -1.52}, "mean_basin_volumes_Å3": {"Zr": 17.0, "Ti": 13.8, "Nb": 26.2, "O": 10.0}}, "ground_state": {"method": "r²SCAN", "program": "our DFT code", "energy_above_hull_meV_per_atom": 79, "magnetic_order": "ferrimagnetic"}, "notes_on_the_results": {"notes": ["The remaining notes are on the crystal's structure and ground state.", "DFT often gives a metal weak moments that the real one lacks, so this one's may not be real."]}, "run_times": {"this_property": ["Our DFT code, r²SCAN single point with Bader charges (5 atoms, 1,024 k-points, spin-polarised): 42 s on 4 vCPUs (AMD EPYC)."]}}